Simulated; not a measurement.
{"formula": "MoRh", "space_group": "P4/mmm", "property": "optical response and colour of a metal", "method": {"name": "r²SCAN", "program": "dft", "known_error": "In our tests on 21 metals, its reflectance near 633 nm missed the measured one by 4 percentage points in the median, but by 19 to 28 in copper, TiN and AuAl₂, and in an earlier test by 38 in VN."}, "notes": ["The spectrum is that of independent particles, without local fields or spin–orbit coupling. The free electrons' damping isn't calculated, but taken as 0.1 eV. The transitions between bands are smeared by 0.1 eV, and their lifetimes, which would smooth peaks and dips, are left out.", "A reflectance is a flat surface's at normal incidence, and the colour is that of its mirror reflection in daylight. They and ε are means over polarisations. The film is free-standing and has that mean ε, and the sunlight is AM1.5G. The sphere is far smaller than the wavelength, and a value for a range is a mean over photon energy.", "The lowest plasmon is taken as the first energy at which ε₁ rises through zero with an ε₂ under 2, or under 5 if that zero is sharp. The strongest peak of energy loss can lie far higher. Over 8 eV ε₁ often grazes zero, so the plasmon can be many eV wide, and another zero could have counted. Its energy hasn't been tested against measurement."], "values": {"unscreened_plasma_energy_of_free_electrons_eV": 7.49, "least_unscreened_plasma_energy_over_polarisations_eV": 7.11, "polarisation_of_plasmon_and_onset": "none, as they are those of the mean ε", "lowest_plasmon_eV": 10.0, "interband_onset_eV": null, "reflectance_percent": {"450 nm": 67, "550 nm": 67, "633 nm": 67, "650 nm": 67}, "permittivity_at_633_nm": {"ε1": -4.5, "ε2": 44}, "interband_ε2": {"0.5 eV": 22, "0.75 eV": 28, "1 eV": 40, "1.25 eV": 55, "1.5 eV": 56, "2 eV": 42, "3 eV": 29, "5 eV": 11}, "plasmonic_quality_−ε1/ε2_at_633_nm": 0.1, "colour_CIELAB": {"L*": 85, "a*": 1, "b*": -1, "C*": 1}, "sunlight_absorbed_by_an_opaque_piece_percent": 31, "daylight_through_a_10_nm_film_percent": 9, "width_of_hyperbolic_range_eV": 0.0, "absorption_of_a_small_sphere_in_water_um2_per_um3": {"400 to 700 nm": 6.9, "700 to 1350 nm": 2.8}, "mean_interband_ε2_from_800_to_2500_nm": 41}, "structure": {"cell": {"a": 2.728, "c": 3.894}, "sites": [["Mo", "1a", 0, 0, 0], ["Rh", "1d", 0.5, 0.5, 0.5]], "relaxed_in": "r²SCAN", "starting_structure": "a calculated one from the Alexandria database"}, "ground_state": {"method": "r²SCAN", "program": "dft", "energy_above_hull_meV_per_atom": 9, "magnetic_order": "none"}, "notes_on_the_results": {"notes": ["The free electrons' plasma energy is 7.49 eV (7.7 across c and 7.1 along c). The mean ε₁ first rises through zero at 1.00 eV, but with an ε₂ of 45 that is too damped to count as a plasmon. The lowest zero that is sharp, or has little loss, is the plasmon at 10.00 eV.", "Up to 8 eV, the mean ε₂ of the transitions between bands has a local peak of 58 at 1.4 eV. It is already over 1 at 0.3 eV, the lowest energy that is looked at, so no onset is given. A clear window, in which it stays under 1 just above the plasmon, is looked for only where the plasmon lies under 5 eV.", "At 633 nm, depending on the polarisation, it reflects 69% across c and 62% along c, a contrast of 6 points by the unrounded values.", "The absorption of a small sphere of it in water has no strong, clear peak between 0.5 and 5 eV, but rises to 34 μm² per μm³ by 5 eV. The sphere's plasmon needs ε₁ near −3.5 and a small ε₂.", "From 2.10 eV to 2.74 eV, ε₁ is negative for one polarisation and positive for another, and that is the widest of several such stretches. But to count as hyperbolic it has to be larger in size than ε₂ in both, and no such range is 0.05 eV wide. Within that stretch it comes nearest at 2.52 eV, where ε is −12 + 37i across c and 4.9 + 31i along c.", "The remaining notes are on the crystal's structure and ground state.", "Another structure of this formula, one from the Materials Project in space group Pmma, lies 8 meV per atom below the crystal."]}, "run_times": {"this_property": ["r²SCAN single point with independent-particle optics (2 atoms, 1,936 k-points, 968-point k-mesh for the optics, 37 bands, k·p interpolation between the k-points): 39 s on 4 vCPUs (Intel Xeon)."]}}